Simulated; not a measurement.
{"formula": "LaPd6As4", "space_group": "P-6m2", "property": "relaxed structure and formation energy", "method": {"name": "r²SCAN", "program": "dft", "known_error": "On compounds other than oxides and halides in our tests, it missed measured formation enthalpies by 0.06 eV per atom and volumes by 1.6% on average. Its competing phases and elements may have used any of our builds. Put on one zero, their energies agreed within 0.13 meV per atom in nine of ten, but about one magnetic run in fifty ended in another state."}, "notes": ["A learned potential took the relaxation's first steps, and DFT finished it. No distortion of lower symmetry was looked for, except any that an order of spins or orbitals brings, so the crystal may be unstable against one.", "The hull is built from a list of measured and predicted phases of these elements, in the same method. Most of those were relaxed by a learned potential and then loosely by DFT, which in a few left the potential's cell as it was.", "In our tests the cohesive energies of 22 transition metals missed by 0.4 eV per atom on average, and a compound carries its elements' errors in proportion.", "The states at the Fermi level are averaged over about 0.1 eV.", "A label such as Pd1 counts that element's sites, in the structure's order.", "The formation energy is relative to double hcp La, fcc Pd (ferromagnetic in r²SCAN, unlike the real metal; the moments lower that metal by about 10 meV per Pd atom) and black As (not its usual form).", "Our list of phases has no other structure of this formula, so none was compared."], "structure": {"cell": {"a": 7.333, "c": 4.095}, "sites": [["La", "1a", 0, 0, 0], ["Pd", "3j", 0.5367, 0.4633, 0], ["Pd", "3k", 0.1998, 0.8002, 0.5], ["As", "1c", "1/3", "2/3", 0], ["As", "3k", 0.8103, 0.1897, 0.5]], "relaxed_in": "r²SCAN", "before_relaxation": {"source": "a calculated one from the Alexandria database", "space_group": "P-6m2", "cell": {"a": 7.379, "c": 4.126}, "sites": [["La", "1a", 0, 0, 0], ["Pd", "3j", 0.5357, 0.4643, 0], ["Pd", "3k", 0.1995, 0.8005, 0.5], ["As", "1c", "1/3", "2/3", 0], ["As", "3k", 0.8095, 0.1905, 0.5]]}}, "values": {"formation_energy_eV_per_atom": -0.616, "energy_above_hull_meV_per_atom": 58, "cohesive_energy_eV_per_atom": 4.25, "band_gap_eV": 0.0, "states_at_fermi_level_per_eV_per_atom": 0.46, "unenhanced_sommerfeld_coefficient_mJ_per_K2_per_mol_of_atoms": 1.08, "density_g_per_cm3": 9.38, "volume_Å3_per_atom": 17.33, "magnetic_order": "none", "dimensions_of_bonding": 3, "is_polar": false, "nearest_neighbours_Å": {"Pd–As": 2.48, "La–As": 3.16}, "neighbours": {"La": "6 As at 3.16 Å and 12 Pd (6 at 3.26 and 6 at 3.70 Å) [LaAs₆ trigonal prism]", "Pd1": "5 As (1 at 2.58 and 4 at 2.69 Å), 6 Pd (2 at 2.86 and 4 at 3.06 Å) and 2 La at 3.70 Å", "Pd2": "4 As (2 at 2.48 and 2 at 2.66 Å), 6 Pd (2 at 2.94 and 4 at 3.06 Å) and 2 La at 3.26 Å [PdAs₄ tetrahedron, angles 101 to 115°]", "As1": "9 Pd (3 at 2.58 and 6 at 2.66 Å)", "As2": "6 Pd (2 at 2.48 and 4 at 2.69 Å) and 2 La at 3.16 Å"}, "lowest_mixture_of_other_formulas": [{"formula": "La2Pd12As7", "space_group": "P-3", "share_of_atoms": 0.849, "formation_energy_eV_per_atom": -0.692, "structure_is_from": "Alexandria"}, {"formula": "PdAs2", "space_group": "Pa-3", "share_of_atoms": 0.091, "formation_energy_eV_per_atom": -0.345, "structure_is_from": "the Materials Project"}, {"formula": "LaPd3As2", "space_group": "C2/m", "share_of_atoms": 0.061, "formation_energy_eV_per_atom": -0.926, "structure_is_by_analogy": true}], "energy_above_that_mixture_meV_per_atom": 58}, "notes_on_the_results": {"notes": ["Through its 6 As, La shares faces with 2 La, edges with 12 Pd, and corners with 12 Pd. Through its 5 As, Pd1 shares edges with 2 La and 8 Pd, and corners with 4 La and 12 Pd (Pd–As–Pd 120 to 136°). Through its 4 As, Pd2 shares edges with 2 La and 6 Pd, and corners with 14 Pd (Pd–As–Pd 101 to 143°).", "The relaxed crystal is itself among the listed phases, one from Alexandria.", "No lower state came from starting with parallel spins."]}, "run_times": {"relaxation_and_ground_state": ["The learned potential PET-MAD, first guess at the structure, which DFT may not use (11 atoms): 14 s on 4 vCPUs (AMD EPYC).", "r²SCAN single point, 5 runs (11 atoms): from 14 s (225 k-points, light settings) to 33 s (588 k-points) on 4 vCPUs (AMD EPYC), summing to 2.0 min.", "r²SCAN relaxation (11 atoms, 225 k-points, 6 steps): 32 s on 4 vCPUs (AMD EPYC).", "r²SCAN single point with band energies (11 atoms, 270 k-points, bands at 120 k-points): 17 s on 16 vCPUs (AMD EPYC).", "Together these used 16 vCPU-minutes."]}}